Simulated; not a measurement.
{"formula": "NaSi2BO6", "space_group": "C2/c", "property": "refractive index and optical absorption", "method": {"name": "r²SCAN by independent particles, moved to HSE06's gap, without excitons, local fields, phonons or spin–orbit coupling", "program": "dft", "known_error": "In our tests on 54 crystals with direct gaps over 1.2 eV, it missed the refractive index measured below the gap by 3% on average, while Abbe numbers were about a quarter too high, and absorption near the edge was often only half the measured."}, "notes": ["The onsets share the error of HSE06's gap. In our tests on 19 crystals other than halides to which it gave over 6 eV, HSE06 missed the measured gap, mostly an edge of absorption, by 0.65 eV on average, and was usually too narrow.", "The remaining notes are on the crystal's structure and ground state.", "The gap in r²SCAN is typically 20 to 30% too narrow, by our tests."], "values": {"refractive_index_at_long_wavelengths": 1.55, "electronic_permittivity": 2.39, "refractive_index_at_589_nm": 1.55, "refractive_index_at_589_nm_by_polarisation": {"along b": 1.55, "at 21° from c": 1.55, "at 51° from a": 1.56}, "birefringence_at_long_wavelengths": 0.015, "birefringence_at_589_nm": 0.015, "abbe_number": 90, "onset_of_direct_absorption_at_1_per_μm_eV": 7.96, "onset_above_band_gap_eV": 0.86, "onset_of_direct_absorption_at_10_per_μm_eV": 9.11, "direct_absorption_at_589_nm_per_μm": 0, "efficiency_of_an_ideal_solar_cell_0.5_μm_thick_by_direct_absorption_percent": 0.0}, "structure": {"cell": {"a": 9.687, "b": 9.811, "c": 5.401, "beta": 119.75}, "sites": [["Na", "4e", 0, 0.1261, 0.25], ["Si", "8f", 0.1952, 0.4148, 0.0894], ["B", "4e", 0, 0.8007, 0.25], ["O", "8f", 0.0873, 0.2791, 0.0127], ["O", "8f", 0.1142, 0.1107, 0.7202], ["O", "8f", 0.1577, 0.4919, 0.7969]], "relaxed_in": "r²SCAN", "starting_structure": "a calculated one from the Alexandria database"}, "ground_state": {"method": "r²SCAN", "program": "dft", "energy_above_hull_meV_per_atom": 19, "magnetic_order": "none"}, "notes_on_the_results": {"notes": ["Every transition is moved up by 1.21 eV, which makes the least direct gap 7.48 eV, as in HSE06. The band gap in HSE06 is 7.10 eV, and without phonons nothing is absorbed between the two.", "The transition across r²SCAN's least direct gap, at Γ, is forbidden or nearly so: its Kane energy 2|p|²/m is under 0.01 eV. The first transition at that point whose mean Kane energy is 1 eV or more lies 0.78 eV higher.", "Direct absorption that is under 1 per μm, but can still matter in a thick piece, begins at the least direct gap of 7.48 eV.", "Some polarisation reaches 1 per μm at 7.68 eV, and at 8.40 eV all of them do, a spread of 0.72 eV. The first polarisation lies at 15° from a and the last at 13° from c, 58° apart.", "Up to 14 eV, the mean ε₂, smoothed by 0.1 eV, has a peak of 2.8 at 12.8 eV."]}, "run_times": {"this_property": ["HSE06 single point with band energies (20 atoms, 24 k-points, bands at 3 k-points): 31 s on 16 vCPUs (Intel Xeon).", "r²SCAN single point with independent-particle optics (20 atoms, 75 k-points, 112 bands, k·p interpolation between the k-points): 70 s on 4 vCPUs (Intel Xeon).", "r²SCAN single point with independent-particle optics (20 atoms, 75 k-points, 1 k-point for the optics, 38 empty bands): 25 s on 4 vCPUs (Intel Xeon).", "Together these used 15 vCPU-minutes."]}}